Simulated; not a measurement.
{"formula": "Ca7TeBr12", "space_group": "R-3", "property": "Bader charges", "method": {"name": "r²SCAN+rVV10, with Bader's analysis of the density", "program": "our DFT code", "known_error": "In our tests on over 100 crystals, our DFT code's and VASP's mean charges of an element differed by 0.01 e in the median, and by about 0.3 e at most, in perchlorates, where our DFT code's match a calculation with all the electrons."}, "notes": ["A Bader charge is not an oxidation state: in a salt it's usually smaller, and in an alloy it also counts how the atoms share the space.", "Our own script averages the atoms' charges, and gives any maximum of the density on a bond between two like atoms of a non-metal or metalloid to those atoms.", "The values leave out spin–orbit coupling.", "The remaining notes are on the crystal's structure and ground state.", "The gap of a halide in r²SCAN+rVV10 is typically 25 to 35% too narrow, by our tests.", "With spin–orbit coupling a gap in r²SCAN+rVV10 is usually too narrow, so it needn't be nearer the real one than the gap without."], "structure": {"cell": {"a": 15.106, "c": 10.263}, "sites": [["Ca", "3a", 0, 0, 0], ["Ca", "18f", 0.0446, 0.185, 0.3235], ["Te", "3b", 0, 0, 0.5], ["Br", "18f", 0.0318, 0.5855, 0.1606], ["Br", "18f", 0.0433, 0.1708, 0.8331]], "relaxed_in": "r²SCAN+rVV10", "starting_structure": "a calculated one from the Alexandria database"}, "values": {"mean_charges_e": {"Ca": 1.55, "Te": -1.42, "Br": -0.79}, "mean_basin_volumes_Å3": {"Ca": 13.9, "Te": 44.9, "Br": 43.1}}, "ground_state": {"method": "r²SCAN+rVV10", "program": "our DFT code", "energy_above_hull_meV_per_atom": 28, "magnetic_order": "none"}, "notes_on_the_results": {"notes": ["The basins leave out 3% of the cell, where the density is under 0.001 electrons per bohr³."]}, "run_times": {"this_property": ["Our DFT code, r²SCAN+rVV10 single point with Bader charges (20 atoms, 4×4×4 k-mesh): 10 s on 16 vCPUs (AMD EPYC)."]}}